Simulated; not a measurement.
{"material": "ErSb on AlAs(001)", "family": "semiconductors under one contact", "design": {"semiconductor": "AlAs", "face": "(001)", "contact": "ErSb"}, "name": "ErSb on AlAs(001)", "semiconductor": "AlAs", "semiconductor_face": "(001)", "contact": "ErSb", "contact_structure": "rock salt", "contact_space_group": "Fm-3m", "spin": "none, so any magnetic order is left out", "terminating_element": null, "segregated_element": null, "method": "Periodic cells of alternating semiconductor and contact, each with two interfaces and its own orientation of the contact, which takes the strain. The learned potential PET-MAD chose each cell's endings and arrangement. Our DFT code then relaxed all but the semiconductor's middle in r²SCAN (PAW, 480 eV). A barrier joins r²SCAN's Fermi level to the bulk's HSE06 band edges through the electrostatic potential in that middle, with spin–orbit coupling in the valence edge. It and the interface energy are means of the cell's two interfaces. The interface energy is against the bulk semiconductor and the strained contact, whose strain energy is the learned potential's, at the chemical potentials given, and against the pure element for any added atoms. A relaxation has settled once its forces are under 0.12 eV/Å and the next step promises under 0.03 eV, or once they are under 0.35 eV/Å and two steps have gained under 0.03 eV.", "check_against_measurements": {"summary": "The calculated electron barriers were compared with 84 published values, for cleanly laid metals and a few silicides on 16 semiconductors, and their difference between two semiconductors under one contact was 0.42 eV off (root mean square), or 0.38 eV without two partly finished cases. Diamond, SiC, GaN and ZnO were then set aside, as their barriers had been 0.6 to 1.2 eV off in separate checks of changing the contact, and on the other eleven it was 0.30 eV off, against 0.58 eV for predicting none, with barriers that were 0.16 eV too low on average, and nearly 0.4 eV on ZnS, ZnTe and CdTe. The difference between two contacts on one III–V crystal was worse than predicting none, and so was that between two nitrides or other such compounds on Si or Ge. On Ge, counting a later comparison, six of the seven contacts that were calculated under 0.35 eV measure 0.49 to 0.60. The ordered alloys, InAs, GaSb, AlSb, AlP, BP, BAs, BeTe, CdSe, the polar faces of CdS, compound contacts on any of these but Si and Ge, hole barriers, interface energies and the effect of changing the face are unchecked.", "properties": {"electron barrier": {"bar": "missed, with an error in a change of 0.42 eV, against a bar of 0.40 and 1.50 for predicting no change, once two partly finished cases are counted", "least_change_taken_as_resolved": "0.45 eV"}}, "failed": {"a barrier's change between two contacts on one III–V crystal": "an error in a change of 0.22 eV, against a bar of 0.40 and 0.17 for predicting no change", "a barrier's change between two nitrides or other such compounds on Si or Ge": "an error in a change of 0.36 eV, against a bar of 0.40 and 0.26 for predicting no change"}}, "known_limit": "Where our DFT code holds a lanthanide's 4f shell in the core, it uses pslibrary's PAW files with an added f projector. That projector was set by agreement with VASP, so a repeat in VASP isn't wholly independent.", "notes": ["arsenic's chemical potential is against its layers as r²SCAN relaxed them, which lie much further apart than in grey arsenic", "the 4f electrons of Er are held in the core, as for a trivalent atom", "every interface is clean and at 0 K; the search lets the outer 3 to 4 Å of each crystal mix, which for a reactive metal can take up most or all of the contact, as that may be only 11 Å thick", "the search is short and can miss the lowest arrangement, and the barriers have no image lowering or band bending", "the k-mesh is shifted to leave out the zone's centre, so states at a band's very edge aren't sampled; a negative barrier means that the Fermi level lies in the band, and its size is rough", "VASP supplied the band edges' small steps from the k-mesh to the true extrema, and the spin–orbit shift", "the learned potential was given Y in place of Er"], "caution": "Some of these results are doubtful; see the notes after them.", "electron_barrier_eV": 0.48, "hole_barrier_eV": 1.51, "hse06_band_gap_eV": 1.99, "interface_energy_J_per_m2": 0.71, "values_are": "means over the cells", "cells_without_a_result": 0, "barrier_standard_error_eV": 0.19, "barrier_standard_error_is": "from the difference between a cell's two interfaces", "chemical_potentials_against_the_elements_eV": {"Al": -0.63, "As": -0.63, "Er": -1.34, "Sb": -1.34}, "cells": [{"contact_face": "(311)", "contact_strains_percent": [6.9, -3.4], "area_angstrom2": 96.7, "formula": "Al48As54Er23Sb17", "electron_barrier_eV": 0.53, "hole_barrier_eV": 1.46, "interface_energy_J_per_m2": 0.61, "rough_electron_barriers_at_the_semiconductors_upper_and_lower_faces_from_the_field_in_its_middle_eV": [0.35, 0.71], "k_mesh": [4, 2, 1], "largest_force_eV_per_angstrom": 0.082, "relaxation_settled": true, "thickest_mixed_layer_angstrom": 1.0, "contact_atoms": 40, "contact_atoms_over_3.6_angstrom_from_the_semiconductors": 23, "structure_from_the_learned_potential": {"lattice_angstrom": [[-8.028, 0.0, 0.0], [-4.014, -12.041, 0.0], [1.664, -0.472, 37.009]], "species": ["Sb", "Sb", "Sb", "Er", "Er", "Er", "Sb", "Sb", "As", "Er", "Er", "Er", "As", "As", "As", "As", "As", "Al", "Al", "Al", "Al", "Al", "Al", "As", "As", "As", "As", "As", "As", "Al", "Al", "Al", "Al", "Al", "Al", "As", "As", "As", "As", "As", "As", "Al", "Al", "Al", "Al", "Al", "Al", "As", "As", "As", "As", "As", "As", "Al", "Al", "Al", "Al", "Al", "Al", "As", "As", "As", "As", "As", "As", "Al", "Al", "Al", "Al", "Al", "Al", "As", "As", "As", "As", "As", "As", "Al", "Al", "Al", "Al", "Al", "Al", "As", "As", "As", "As", "As", "As", "Al", "Al", "Al", "Al", "Al", "Al", "As", "As", "As", "As", "As", "As", "Al", "Al", "Al", "Al", "Al", "Al", "As", "As", "As", "As", "As", "As", "Er", "Er", "Er", "Er", "Er", "Sb", "Sb", "Sb", "Er", "Er", "Er", "Sb", "Sb", "Sb", "Er", "Er", "Er", "Sb", "Sb", "Sb", "Er", "Er", "Er", "Sb", "Sb", "Sb", "Er", "Er", "Er"], "cartesian_positions_angstrom": [[-11.479, -11.839, -15.406], [-6.066, -3.835, -15.453], [-4.71, -7.782, -15.326], [-10.361, -9.385, -14.018], [-4.783, -1.392, -14.225], [-3.432, -5.176, -14.235], [-8.816, -6.765, -13.591], [-7.549, -10.785, -13.513], [-2.182, -2.675, -13.644], [-7.746, -3.863, -12.954], [-0.854, -0.292, -12.796], [-6.072, -7.989, -12.564], [-6.527, -1.584, -12.009], [-3.999, -9.909, -11.553], [-4.209, -5.915, -11.568], [-7.922, -9.682, -11.165], [-8.144, -5.925, -11.144], [-2.927, -2.083, -9.633], [-10.101, -10.01, -9.987], [-2.291, -6.077, -9.995], [-5.487, -1.966, -9.896], [-5.868, -10.069, -9.876], [-5.954, -5.966, -9.898], [-1.906, -0.091, -8.578], [-2.064, -4.073, -8.545], [-9.979, -11.998, -8.536], [-10.085, -8.033, -8.529], [-6.066, -3.965, -8.518], [-5.98, -8.021, -8.504], [-7.957, -0.049, -7.106], [-7.978, -11.981, -7.116], [-8.076, -4.009, -7.118], [-4.056, -4.034, -7.072], [-8.042, -8.006, -7.134], [-4.005, -8.046, -7.05], [-8.033, -6.014, -5.698], [-8.028, -2.029, -5.679], [-4.016, -6.031, -5.658], [-4.013, -1.982, -5.707], [-8.017, -9.997, -5.686], [-4.016, -10.073, -5.683], [-6.021, -10.034, -4.257], [-6.021, -6.021, -4.257], [-10.034, -10.034, -4.257], [-2.007, -6.021, -4.257], [-2.007, -2.007, -4.257], [-6.021, -2.007, -4.257], [-6.021, -8.028, -2.838], [-6.021, -4.014, -2.838], [-10.034, -8.028, -2.838], [-2.007, -4.014, -2.838], [-2.007, 0.0, -2.838], [-6.021, 0.0, -2.838], [-4.014, -12.041, -1.419], [-4.014, -8.028, -1.419], [-8.028, -12.041, -1.419], [-8.028, -8.028, -1.419], [-8.028, -4.014, -1.419], [-4.014, -4.014, -1.419], [-4.014, -10.034, 0.0], [-4.014, -6.021, 0.0], [-8.028, -10.034, 0.0], [-8.028, -6.021, 0.0], [-8.028, -2.007, 0.0], [-4.014, -2.007, 0.0], [-6.021, -2.007, 1.419], [-10.034, -10.034, 1.419], [-2.007, -2.007, 1.419], [-6.021, -10.034, 1.419], [-6.021, -6.021, 1.419], [-2.007, -6.021, 1.419], [-10.034, -12.041, 2.838], [-10.034, -8.028, 2.838], [-6.021, -12.041, 2.838], [-6.021, -8.028, 2.838], [-6.021, -4.014, 2.838], [-2.007, -4.014, 2.838], [-4.014, -4.014, 4.257], [-8.028, -12.041, 4.257], [-8.028, -4.014, 4.257], [-4.014, -12.041, 4.257], [-4.014, -8.028, 4.257], [-8.028, -8.028, 4.257], [-4.033, -2.023, 5.666], [-8.056, -10.026, 5.645], [-7.996, -2.013, 5.728], [-3.967, -10.036, 5.702], [-4.02, -6.025, 5.698], [-8.046, -6.002, 5.715], [-6.042, -9.99, 6.981], [-2.036, -2.108, 7.053], [-6.023, -5.926, 7.112], [-9.985, -10.047, 7.147], [-2.033, -6.012, 7.142], [-5.971, -2.063, 7.168], [-6.041, -12.034, 8.306], [-6.109, -8.007, 8.427], [-5.809, -0.02, 8.582], [-10.043, -8.049, 8.587], [-2.129, -4.029, 8.595], [-5.975, -4.009, 8.688], [-4.031, -12.029, 9.59], [-4.159, -8.013, 9.83], [-8.112, -4.008, 9.908], [-7.984, -7.947, 9.979], [-7.706, -12.03, 10.054], [-3.999, -4.005, 10.27], [-8.1, -1.867, 11.144], [-4.061, -10.153, 11.146], [-8.32, -5.967, 11.507], [-4.164, -6.193, 11.518], [-7.932, -9.917, 11.724], [-3.781, -1.827, 11.801], [-6.033, -0.064, 11.889], [-10.265, -8.129, 12.191], [-5.74, -11.601, 12.981], [-6.359, -7.314, 13.025], [-8.163, -3.53, 13.317], [-5.693, -4.726, 14.384], [-4.268, -8.954, 14.438], [-7.193, -0.758, 14.501], [-4.456, -2.131, 15.021], [-3.224, -6.21, 15.31], [-9.748, -10.285, 15.465], [-8.416, -7.607, 15.746], [-7.037, -11.664, 15.954], [-1.797, -3.615, 15.935], [-0.492, -1.105, 17.158], [-5.85, -9.082, 17.07], [-7.166, -5.09, 17.05], [-4.444, -6.529, 17.994], [-5.766, -2.511, 17.925], [-11.175, -10.543, 18.06], [-3.064, -3.934, 18.824], [-8.428, -11.995, 18.863], [-9.734, -7.982, 18.856], [-7.185, -9.422, 19.932], [-8.483, -5.433, 19.836], [-1.837, -1.354, 19.908], [-5.734, -6.863, 20.704], [-7.207, -2.826, 20.683], [-4.457, -10.79, 20.775]]}, "structure_relaxed_in_r2scan": {"lattice_angstrom": [[-8.028, 0.0, 0.0], [-4.014, -12.041, 0.0], [1.614, -0.467, 36.827]], "species": ["Sb", "Sb", "Sb", "Er", "Er", "Er", "Sb", "Sb", "As", "Er", "Er", "Er", "As", "As", "As", "As", "As", "Al", "Al", "Al", "Al", "Al", "Al", "As", "As", "As", "As", "As", "As", "Al", "Al", "Al", "Al", "Al", "Al", "As", "As", "As", "As", "As", "As", "Al", "Al", "Al", "Al", "Al", "Al", "As", "As", "As", "As", "As", "As", "Al", "Al", "Al", "Al", "Al", "Al", "As", "As", "As", "As", "As", "As", "Al", "Al", "Al", "Al", "Al", "Al", "As", "As", "As", "As", "As", "As", "Al", "Al", "Al", "Al", "Al", "Al", "As", "As", "As", "As", "As", "As", "Al", "Al", "Al", "Al", "Al", "Al", "As", "As", "As", "As", "As", "As", "Al", "Al", "Al", "Al", "Al", "Al", "As", "As", "As", "As", "As", "As", "Er", "Er", "Er", "Er", "Er", "Sb", "Sb", "Sb", "Er", "Er", "Er", "Sb", "Sb", "Sb", "Er", "Er", "Er", "Sb", "Sb", "Sb", "Er", "Er", "Er", "Sb", "Sb", "Sb", "Er", "Er", "Er"], "cartesian_positions_angstrom": [[-11.483, -11.862, -15.35], [-6.068, -3.834, -15.398], [-4.719, -7.791, -15.25], [-10.313, -9.386, -14.136], [-4.819, -1.395, -14.199], [-3.434, -5.159, -14.255], [-8.83, -6.766, -13.575], [-7.549, -10.813, -13.457], [-2.222, -2.667, -13.562], [-7.807, -3.868, -12.988], [-0.835, -0.297, -12.791], [-6.046, -7.974, -12.53], [-6.567, -1.644, -12.007], [-4.005, -9.913, -11.553], [-4.199, -5.913, -11.564], [-7.932, -9.644, -11.16], [-8.118, -5.888, -11.137], [-2.905, -2.086, -9.679], [-10.114, -10.015, -10.001], [-2.279, -6.073, -10.019], [-5.488, -1.977, -9.922], [-5.881, -10.065, -9.9], [-5.945, -5.956, -9.903], [-1.924, -0.082, -8.574], [-2.064, -4.074, -8.548], [-9.993, -12.008, -8.546], [-10.082, -8.033, -8.534], [-6.057, -3.96, -8.507], [-5.978, -8.018, -8.505], [-7.967, -0.05, -7.118], [-7.995, -11.984, -7.125], [-8.072, -4.005, -7.126], [-4.053, -4.036, -7.075], [-8.037, -8.007, -7.143], [-4.006, -8.05, -7.062], [-8.033, -6.013, -5.692], [-8.03, -2.025, -5.671], [-4.013, -6.034, -5.652], [-4.013, -1.982, -5.694], [-8.017, -10.0, -5.682], [-4.015, -10.076, -5.676], [-6.021, -10.034, -4.257], [-6.021, -6.021, -4.257], [-10.034, -10.034, -4.257], [-2.007, -6.021, -4.257], [-2.007, -2.007, -4.257], [-6.021, -2.007, -4.257], [-6.021, -8.028, -2.838], [-6.021, -4.014, -2.838], [-10.034, -8.028, -2.838], [-2.007, -4.014, -2.838], [-2.007, 0.0, -2.838], [-6.021, 0.0, -2.838], [-4.014, -12.041, -1.419], [-4.014, -8.028, -1.419], [-8.028, -12.041, -1.419], [-8.028, -8.028, -1.419], [-8.028, -4.014, -1.419], [-4.014, -4.014, -1.419], [-4.014, -10.034, 0.0], [-4.014, -6.021, 0.0], [-8.028, -10.034, 0.0], [-8.028, -6.021, 0.0], [-8.028, -2.007, 0.0], [-4.014, -2.007, 0.0], [-6.021, -2.007, 1.419], [-10.034, -10.034, 1.419], [-2.007, -2.007, 1.419], [-6.021, -10.034, 1.419], [-6.021, -6.021, 1.419], [-2.007, -6.021, 1.419], [-10.034, -12.041, 2.838], [-10.034, -8.028, 2.838], [-6.021, -12.041, 2.838], [-6.021, -8.028, 2.838], [-6.021, -4.014, 2.838], [-2.007, -4.014, 2.838], [-4.014, -4.014, 4.257], [-8.028, -12.041, 4.257], [-8.028, -4.014, 4.257], [-4.014, -12.041, 4.257], [-4.014, -8.028, 4.257], [-8.028, -8.028, 4.257], [-4.031, -2.025, 5.662], [-8.059, -10.028, 5.642], [-7.997, -2.015, 5.72], [-3.971, -10.032, 5.695], [-4.018, -6.026, 5.694], [-8.046, -6.004, 5.71], [-6.046, -9.994, 7.0], [-2.035, -2.102, 7.074], [-6.022, -5.946, 7.13], [-9.99, -10.047, 7.16], [-2.032, -6.015, 7.163], [-5.973, -2.067, 7.18], [-6.048, -12.033, 8.325], [-6.118, -8.02, 8.447], [-5.8, -0.03, 8.571], [-10.031, -8.048, 8.59], [-2.129, -4.026, 8.604], [-5.967, -4.023, 8.684], [-4.018, -12.046, 9.59], [-4.153, -8.03, 9.84], [-8.102, -4.013, 9.924], [-7.986, -7.956, 10.029], [-7.708, -12.024, 10.082], [-4.002, -3.988, 10.304], [-8.094, -1.881, 11.15], [-4.018, -10.169, 11.15], [-8.328, -5.97, 11.52], [-4.16, -6.2, 11.516], [-7.942, -9.934, 11.714], [-3.771, -1.81, 11.785], [-6.04, -0.086, 11.897], [-10.277, -8.12, 12.228], [-5.686, -11.564, 13.028], [-6.366, -7.256, 13.103], [-8.102, -3.496, 13.353], [-5.636, -4.706, 14.35], [-4.253, -8.931, 14.413], [-7.158, -0.746, 14.488], [-4.456, -2.133, 15.104], [-3.199, -6.202, 15.321], [-9.765, -10.282, 15.462], [-8.416, -7.611, 15.719], [-7.049, -11.643, 15.912], [-1.772, -3.613, 15.9], [-0.506, -1.08, 17.102], [-5.833, -9.092, 17.024], [-7.147, -5.083, 16.988], [-4.456, -6.531, 17.936], [-5.78, -2.502, 17.89], [-11.177, -10.537, 18.015], [-3.087, -3.935, 18.756], [-8.445, -11.994, 18.809], [-9.79, -7.971, 18.839], [-7.202, -9.408, 19.828], [-8.493, -5.416, 19.724], [-1.861, -1.35, 19.819], [-5.763, -6.848, 20.604], [-7.259, -2.816, 20.574], [-4.502, -10.795, 20.676]]}}, {"contact_face": "(100)", "contact_strains_percent": [3.5, 3.5], "area_angstrom2": 80.6, "formula": "Al40As45Er19Sb13", "electron_barrier_eV": 0.43, "hole_barrier_eV": 1.56, "interface_energy_J_per_m2": 0.81, "rough_electron_barriers_at_the_semiconductors_upper_and_lower_faces_from_the_field_in_its_middle_eV": [0.09, 0.77], "k_mesh": [4, 4, 1], "largest_force_eV_per_angstrom": 0.088, "relaxation_settled": true, "thickest_mixed_layer_angstrom": 0.4, "contact_atoms": 32, "contact_atoms_over_3.6_angstrom_from_the_semiconductors": 20, "structure_from_the_learned_potential": {"lattice_angstrom": [[4.014, 8.028, 0.0], [-8.028, 4.014, 0.0], [-0.694, 1.32, 36.539]], "species": ["As", "Er", "Sb", "Er", "As", "Er", "As", "As", "As", "Al", "Al", "Al", "Al", "Al", "As", "As", "As", "As", "As", "Al", "Al", "Al", "Al", "Al", "As", "As", "As", "As", "As", "Al", "Al", "Al", "Al", "Al", "As", "As", "As", "As", "As", "Al", "Al", "Al", "Al", "Al", "As", "As", "As", "As", "As", "Al", "Al", "Al", "Al", "Al", "As", "As", "As", "As", "As", "Al", "Al", "Al", "Al", "Al", "As", "As", "As", "As", "As", "Al", "Al", "Al", "Al", "Al", "As", "As", "As", "As", "As", "Al", "Al", "Al", "Al", "Al", "As", "As", "As", "As", "As", "Er", "Er", "Er", "Er", "Er", "Er", "Er", "Er", "Sb", "Sb", "Sb", "Sb", "Er", "Er", "Er", "Er", "Sb", "Sb", "Sb", "Sb", "Er", "Er", "Er", "Er", "Sb", "Sb", "Sb", "Sb"], "cartesian_positions_angstrom": [[-0.944, 4.99, -12.205], [-6.133, 4.128, -12.345], [0.846, 8.129, -12.3], [-2.045, 7.563, -11.888], [-3.728, 9.931, -11.71], [1.727, 4.413, -11.638], [-4.495, 6.188, -11.606], [-0.04, 1.886, -11.066], [-3.961, 2.314, -11.037], [-2.777, 4.526, -10.809], [2.925, 7.694, -10.753], [-2.007, 10.015, -9.679], [-6.14, 6.002, -9.572], [-1.966, 2.07, -9.458], [-2.028, 7.806, -8.757], [1.997, 4.219, -8.666], [-2.072, 4.228, -8.437], [2.07, 7.907, -8.449], [-5.998, 3.971, -8.301], [-4.004, 8.024, -7.25], [-0.094, 7.953, -7.214], [0.058, 4.104, -7.164], [-3.97, 3.991, -6.942], [-0.025, 0.007, -6.952], [0.006, 9.94, -5.691], [-4.023, 6.076, -5.682], [-4.005, 9.971, -5.681], [-0.003, 2.088, -5.688], [-0.003, 6.039, -5.679], [2.007, 6.021, -4.257], [-2.007, 2.007, -4.257], [-2.007, 6.021, -4.257], [-2.007, 10.034, -4.257], [-6.021, 6.021, -4.257], [2.007, 8.028, -2.838], [-2.007, 4.014, -2.838], [-2.007, 8.028, -2.838], [-6.021, 4.014, -2.838], [2.007, 4.014, -2.838], [-4.014, 8.028, -1.419], [4.014, 8.028, -1.419], [0.0, 4.014, -1.419], [0.0, 8.028, -1.419], [-4.014, 4.014, -1.419], [-4.014, 10.034, 0.0], [0.0, 2.007, 0.0], [0.0, 6.021, 0.0], [-4.014, 2.007, 0.0], [-4.014, 6.021, 0.0], [-2.007, 6.021, 1.419], [-2.007, 10.034, 1.419], [-6.021, 6.021, 1.419], [2.007, 6.021, 1.419], [-2.007, 2.007, 1.419], [-2.007, 8.028, 2.838], [-6.021, 4.014, 2.838], [2.007, 4.014, 2.838], [2.007, 8.028, 2.838], [-2.007, 4.014, 2.838], [0.0, 4.014, 4.257], [0.0, 8.028, 4.257], [-4.014, 4.014, 4.257], [-4.014, 8.028, 4.257], [0.0, 0.0, 4.257], [-0.01, 6.023, 5.693], [-4.014, 2.006, 5.694], [-3.994, 6.019, 5.716], [-4.012, 10.037, 5.715], [-0.014, 2.003, 5.705], [-6.022, 6.024, 7.072], [1.986, 6.023, 7.08], [-1.99, 10.012, 7.096], [-2.027, 1.994, 7.098], [-1.985, 6.034, 7.129], [1.992, 4.015, 8.521], [-6.007, 4.006, 8.529], [1.939, 8.014, 8.545], [-1.886, 3.987, 8.572], [-2.044, 8.052, 8.608], [-3.94, 4.469, 9.698], [-0.037, 0.009, 9.872], [-4.109, 8.082, 9.97], [-0.039, 7.889, 10.0], [0.123, 3.966, 10.055], [-3.987, 10.112, 11.505], [-0.013, 1.871, 11.503], [-4.036, 6.048, 11.518], [-0.048, 5.971, 11.608], [0.004, 9.823, 11.943], [-5.91, 4.022, 12.24], [-2.024, 3.824, 12.326], [-2.133, 8.007, 12.409], [2.005, 7.831, 12.531], [-5.929, 7.633, 15.405], [-1.787, 5.624, 15.635], [-3.838, 11.596, 15.556], [0.086, 9.676, 15.269], [-0.912, 2.642, 15.131], [-4.888, 4.644, 15.156], [1.215, 6.657, 15.321], [-2.894, 8.545, 15.294], [-4.907, 4.612, 18.448], [-0.856, 2.619, 18.446], [-2.831, 8.626, 18.448], [1.134, 6.637, 18.519], [-3.886, 11.65, 18.459], [0.157, 9.651, 18.285], [-5.873, 7.636, 18.361], [-1.883, 5.613, 18.561], [0.196, 9.737, 21.287], [-4.002, 11.532, 21.456], [-1.913, 5.593, 21.661], [-5.795, 7.685, 21.386], [-2.846, 8.678, 21.494], [1.091, 6.6, 21.667], [-4.998, 4.644, 21.591], [-0.724, 2.559, 21.6]]}, "structure_relaxed_in_r2scan": {"lattice_angstrom": [[4.014, 8.028, 0.0], [-8.028, 4.014, 0.0], [-0.702, 1.353, 36.305]], "species": ["As", "Er", "Sb", "Er", "As", "Er", "As", "As", "As", "Al", "Al", "Al", "Al", "Al", "As", "As", "As", "As", "As", "Al", "Al", "Al", "Al", "Al", "As", "As", "As", "As", "As", "Al", "Al", "Al", "Al", "Al", "As", "As", "As", "As", "As", "Al", "Al", "Al", "Al", "Al", "As", "As", "As", "As", "As", "Al", "Al", "Al", "Al", "Al", "As", "As", "As", "As", "As", "Al", "Al", "Al", "Al", "Al", "As", "As", "As", "As", "As", "Al", "Al", "Al", "Al", "Al", "As", "As", "As", "As", "As", "Al", "Al", "Al", "Al", "Al", "As", "As", "As", "As", "As", "Er", "Er", "Er", "Er", "Er", "Er", "Er", "Er", "Sb", "Sb", "Sb", "Sb", "Er", "Er", "Er", "Er", "Sb", "Sb", "Sb", "Sb", "Er", "Er", "Er", "Er", "Sb", "Sb", "Sb", "Sb"], "cartesian_positions_angstrom": [[-0.913, 4.967, -12.115], [-6.22, 4.154, -12.344], [0.809, 8.062, -12.176], [-2.052, 7.517, -11.884], [-3.708, 9.902, -11.677], [1.744, 4.408, -11.668], [-4.523, 6.17, -11.595], [-0.071, 1.874, -11.039], [-3.952, 2.313, -11.024], [-2.81, 4.534, -10.817], [2.947, 7.653, -10.709], [-1.987, 10.008, -9.686], [-6.14, 6.0, -9.583], [-1.986, 2.067, -9.435], [-2.027, 7.801, -8.741], [1.996, 4.224, -8.672], [-2.063, 4.239, -8.431], [2.067, 7.899, -8.419], [-5.998, 3.975, -8.299], [-4.006, 8.028, -7.262], [-0.097, 7.955, -7.209], [0.06, 4.106, -7.172], [-3.968, 3.989, -6.949], [-0.016, 0.016, -6.949], [0.005, 9.94, -5.678], [-4.022, 6.08, -5.676], [-4.007, 9.972, -5.674], [-0.0, 2.096, -5.676], [-0.002, 6.037, -5.668], [2.007, 6.021, -4.257], [-2.007, 2.007, -4.257], [-2.007, 6.021, -4.257], [-2.007, 10.034, -4.257], [-6.021, 6.021, -4.257], [2.007, 8.028, -2.838], [-2.007, 4.014, -2.838], [-2.007, 8.028, -2.838], [-6.021, 4.014, -2.838], [2.007, 4.014, -2.838], [-4.014, 8.028, -1.419], [4.014, 8.028, -1.419], [0.0, 4.014, -1.419], [0.0, 8.028, -1.419], [-4.014, 4.014, -1.419], [-4.014, 10.034, 0.0], [0.0, 2.007, 0.0], [0.0, 6.021, 0.0], [-4.014, 2.007, 0.0], [-4.014, 6.021, 0.0], [-2.007, 6.021, 1.419], [-2.007, 10.034, 1.419], [-6.021, 6.021, 1.419], [2.007, 6.021, 1.419], [-2.007, 2.007, 1.419], [-2.007, 8.028, 2.838], [-6.021, 4.014, 2.838], [2.007, 4.014, 2.838], [2.007, 8.028, 2.838], [-2.007, 4.014, 2.838], [0.0, 4.014, 4.257], [0.0, 8.028, 4.257], [-4.014, 4.014, 4.257], [-4.014, 8.028, 4.257], [0.0, 0.0, 4.257], [-0.019, 6.024, 5.681], [-4.017, 2.009, 5.686], [-3.989, 6.027, 5.704], [-4.021, 10.038, 5.7], [-0.018, 2.009, 5.688], [-6.021, 6.044, 7.078], [1.975, 6.035, 7.097], [-2.0, 10.036, 7.11], [-2.025, 2.02, 7.121], [-1.989, 6.041, 7.16], [1.989, 4.03, 8.517], [-6.017, 4.042, 8.489], [1.931, 8.028, 8.546], [-1.925, 4.009, 8.572], [-2.025, 8.071, 8.599], [-3.987, 4.251, 9.848], [-0.025, 0.018, 9.857], [-4.098, 8.061, 9.966], [-0.035, 7.912, 10.048], [0.099, 3.959, 10.046], [-3.928, 10.115, 11.46], [-0.033, 1.866, 11.48], [-4.047, 6.081, 11.461], [-0.058, 5.963, 11.576], [0.004, 9.683, 12.141], [-5.861, 3.979, 12.228], [-2.102, 3.812, 12.282], [-2.155, 7.938, 12.404], [2.063, 7.78, 12.52], [-5.902, 7.607, 15.369], [-1.767, 5.594, 15.528], [-3.811, 11.599, 15.444], [0.112, 9.643, 15.188], [-0.888, 2.627, 15.097], [-4.864, 4.618, 15.144], [1.238, 6.622, 15.272], [-2.874, 8.53, 15.248], [-4.886, 4.603, 18.339], [-0.85, 2.602, 18.339], [-2.84, 8.616, 18.344], [1.15, 6.631, 18.397], [-3.868, 11.631, 18.344], [0.159, 9.633, 18.214], [-5.87, 7.627, 18.299], [-1.864, 5.599, 18.453], [0.208, 9.72, 21.184], [-3.976, 11.547, 21.293], [-1.922, 5.622, 21.517], [-5.78, 7.661, 21.276], [-2.851, 8.678, 21.364], [1.123, 6.59, 21.528], [-4.985, 4.628, 21.479], [-0.732, 2.571, 21.48]]}}], "notes_on_the_results": {"notes": ["in cells 1 and 2 the two interfaces together are rich in the semiconductor's anions, as the search could choose among a face's endings and add atoms; a real contact with fewer to draw on could have another barrier", "the chemical potentials given are in the middle of the range that the two crystals allow; the search could add or remove atoms at those, as if from a reservoir, and the interface energy includes what that gained; had the two crystals been their only source, with pure elements left over, the same cells would give about 1.8 J/m², or less if those elements reacted in turn"]}, "run_times": ["structure search with the learned potential PET-MAD, 2 runs (117 to 142 atoms): 381 to 467 s each on 16 vCPUs (AMD EPYC).", "r²SCAN relaxation in our DFT code, 2 runs (117 to 142 atoms): 119 to 185 s each on 16 vCPUs (AMD EPYC).", "r²SCAN single point in our DFT code (142 atoms): 534 s on 16 vCPUs (AMD EPYC).", "r²SCAN single point in our DFT code (117 atoms): 343 s on 16 vCPUs (AMD EPYC)."]}